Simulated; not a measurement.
{"formula": "TiGe2O6", "space_group": "C2/c", "property": "point defect", "of": {"defect": "interstitial H"}, "method": {"name": "r²SCAN supercell at one k-point, searched from several starting structures in PBEsol, corrected for its size, and set against HSE06's band edges", "program": "VASP 6.6.1, with our DFT code for the band edges and the permittivity, and pydefect 0.10.1 for the correction", "known_error": "This sort of defect wasn't checked systematically, but donors' levels deeper than 0.1 eV were 0.4 eV from measured ones on average, and anion vacancies' 0.6 eV; formation energies were 0.5 eV off for Schottky and Frenkel pairs, nearly all in halides, and a like calculation of neutral oxygen vacancies was 0.8 eV off."}, "notes": ["Charges from +1 to −1 were calculated, in a supercell of 72 atoms whose images lie 10.0 Å apart. There, at one mean-value k-point, away from Γ, VASP relaxed eleven defect structures with PBEsol, and then, with r²SCAN, the best at each charge that the defect held. A relaxation stops, often at its first step in the second functional, once it is predicted to gain under 4 meV more in the first or 8 meV in the second, and that gain is counted. One that runs out of steps may have up to 50 meV left. The size correction (after Kumagai and Oba) uses a static permittivity of 9.3 to 13.0 by axis.", "Only its likeliest places were calculated, so a lower one may have been missed. Only the nearest neighbours are listed, so longer bonds may be left out.", "The remaining notes are on the crystal's structure and ground state.", "In a wide-gap oxide of Ti, V, Nb, Ta, Mo or W, the gap in r²SCAN is typically 0 to 15% below the measured edge of absorption, by our tests."], "caution": "Some of these results are doubtful; see the notes after them.", "values": {"stable_charges": null, "transition_levels": null, "formation_energy_with_fermi_level_at_valence_band_top_eV": null, "formation_energy_with_fermi_level_in_mid_gap_eV": null}, "structure": {"cell": {"a": 9.968, "b": 8.89, "c": 5.554, "beta": 109.84}, "sites": [["Ti", "4e", 0, 0.1019, 0.25], ["Ge", "8f", 0.2049, 0.4139, 0.2571], ["O", "8f", 0.1075, 0.0681, 0.6252], ["O", "8f", 0.1346, 0.4768, 0.9442], ["O", "8f", 0.1418, 0.23, 0.2448]], "relaxed_in": "r²SCAN", "starting_structure": "a calculated one from the Alexandria database"}, "ground_state": {"method": "r²SCAN", "program": "our DFT code", "energy_above_hull_meV_per_atom": 51, "magnetic_order": "none"}, "notes_on_the_results": {"notes": ["The band edges are HSE06's, by our DFT code, 5.1 eV apart. Aligned by the mean electrostatic potential, HSE06's valence-band top lies 0.80 eV below r²SCAN's, and its conduction-band bottom 0.53 eV above r²SCAN's, whose gap is 3.80 eV with the supercell's settings. Unless it is said below, a deep level stays put while those edges move, so its depth changes by that edge's shift.", "The defect's levels aren't settled, since at a charge of −1 the whole cell rearranged. Started from the same rearrangement, the perfect supercell gains nothing that matters in PBEsol, so the rearrangement is the defect's own, and reaches too far for this cell.", "The study goes on without counting those runs of the defect, so none of the numbers below is settled. As the Fermi level rises through the gap, the defect's charge goes from +1 to 0. (+1/0) lies 3.86 eV above the valence-band top and 1.27 eV below the conduction-band bottom: its electron traps itself on a single Ti (one with 6 O neighbours). That comes from the closed shell's own orbital, counted from the band edge, which avoids the self-interaction that spreads such a carrier. This level moves with that edge, so HSE06's shift is no part of its depth. A missing state could only deepen the donor level.", "At a charge of +1, it has 1 O at 0.98 Å. At a charge of 0 the defect has the trapped electron. 88% of its orbital is on one Ti. The Ti's 6 bonds to O, of 1.80 to 2.08 Å, change by between −0.02 and +0.17 Å.", "Formation energy, not settled: −0.36 eV with the Fermi level in mid-gap (−2.92 eV at the valence-band top and 0.94 eV at the conduction-band bottom), under the conditions of growth that favour the defect most, with a chemical potential, counted from the element at 0 K, of −0.71 eV for H, in equilibrium with H₂ gas at 1000 K and 1 bar. Steam and other gaseous compounds are counted only as solids at 0 K, so in a crystal that hydrogen reduces easily the true energy is higher. Where the energy is below zero, the defect would form until it had moved the Fermi level. From H₂ gas at 1000 K and 1 bar, whatever else that would form, H⁺ costs −2.92 eV with the Fermi level at the valence-band top.", "At a charge of 0 the defect can capture a hole from the valence-band top, which frees 3.86 eV. Its luminescence isn't settled, since its levels aren't, so these numbers are only for information. The atoms then move, by 1.9 amu^½ Å in mass-weighted distance, and give 0.89 eV to phonons, so the emission peaks at 2.97 eV. Of that relaxation, 0.35 eV is the correction for the cell's size, mostly for the ions' polarisation beyond it. The motion and its forces are only those within the cell. By the forces that set off that motion, the phonons' mean energy is 80 meV, and so the Huang–Rhys factor is 11. That makes the band 0.63 eV wide at half its height in the cold, and 0.66 eV at 300 K. The two states' parabolas cross 2.5 eV up, which is the classical barrier to capture without light. Any error in HSE06's gap passes into these energies.", "At a charge of +1 and −1 at least one starting structure didn't settle, or rearranged the whole cell, and is left out.", "These further numbers aren't settled. Another state at a charge of −1 isn't counted, since the whole cell rearranged. If it is counted, then by r²SCAN's own states, at +1, 0 and −1, without the trapped one, (+1/−1) lies 0.78 eV below the conduction-band bottom."]}, "run_times": {"this_property": ["Our DFT code, r²SCAN single point (18 atoms, 36 k-points): 8 s on 4 vCPUs (AMD EPYC).", "Our DFT code, HSE06 single point with band energies (18 atoms, 30 k-points, bands at 3 k-points): 69 s on 16 vCPUs (AMD EPYC).", "Our DFT code, r²SCAN single point with band energies (18 atoms, 90 k-points, bands at 4 k-points): 14 s on 4 vCPUs (AMD EPYC).", "Our DFT code, r²SCAN DFPT Γ-point phonons, permittivity and Born charges with their ground state (18 atoms, 36 k-points, further k-points of its own for the field's response): 34 s on 16 vCPUs (AMD EPYC).", "pydefect, finite-size charge corrections, 20 runs: 2 to 3 s each on 4 vCPUs (AMD EPYC), summing to 45 s.", "Its runs, timed or not, include those on the perfect crystal, and any on an element, but not those behind its hull of competing phases."]}}